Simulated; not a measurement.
{"formula": "Ba2ZnO3", "space_group": "C2/c", "property": "lattice thermal conductivity", "of": {"temperature_K": 300}, "method": {"name": "harmonic phonons by finite displacements in r²SCAN", "program": "Our DFT code for the forces and phonopy 4.13 for the interpolation, with our own scripts for the force constants and sums", "known_error": "In our tests of r²SCAN, 11 of 136 crystals with a measured structure had an imaginary mode, and in 7 crystals whose lowest mode was at 20i to 73i cm⁻¹, VASP's lay within 9 cm⁻¹ of it."}, "notes": ["Wavevectors q are in the reciprocal axes of the conventional cell.", "The remaining notes are on the crystal's structure and ground state.", "A crystal with this formula and space group has been made, but this one began from another, predicted structure, and needn't have the same arrangement of atoms.", "The gap in r²SCAN is typically 20 to 30% too narrow, by our tests."], "caution": "Some of these results are doubtful; see the notes after them.", "values": {"conductivity_W_per_m_K": null}, "structure": {"cell": {"a": 10.648, "b": 6.598, "c": 6.818, "beta": 112.9}, "sites": [["Ba", "8f", 0.1628, 0.1643, 0.1909], ["Zn", "4e", 0, 0.6003, 0.25], ["O", "4e", 0, 0.8922, 0.25], ["O", "8f", 0.1588, 0.4783, 0.447]], "relaxed_in": "r²SCAN", "starting_structure": "a calculated one from the Alexandria database"}, "ground_state": {"method": "r²SCAN", "program": "our DFT code", "energy_above_hull_meV_per_atom": 48, "magnetic_order": "none"}, "notes_on_the_results": {"notes": ["No conductivity was calculated, since the Boltzmann equation needs every phonon to be real.", "There are imaginary modes at 1 of the 8 wavevectors that were calculated. The lowest calculated mode is 11i cm⁻¹ at q = (0, 1/4, 0). It has 58% of its kinetic energy on Ba and 32% on Zn. Zn moves furthest. So the crystal would probably distort at 0 K, unless zero-point motion prevents it. Heat can make such a structure stable, which harmonic phonons can't show.", "The remaining notes are on the crystal's structure and ground state.", "The crystal lies 48 meV per atom above another structure of this formula, a measured one (COD 2002534) in space group C2/c too but with its atoms arranged differently."]}, "run_times": {"this_property": ["Our DFT code, r²SCAN single point, 23 runs (12 atoms): from 17 s (96 k-points) to 24 s (4×4×4 k-mesh) on 4 vCPUs (AMD EPYC), summing to 8.5 min.", "Our DFT code, r²SCAN single point, 83 runs: from 10 s (24 atoms, 32 k-points) to 78 s (96 atoms, 12 k-points) on 16 vCPUs (AMD EPYC), summing to 36 min.", "Our DFT code, r²SCAN DFPT permittivity and Born charges with their ground state (12 atoms, 48 k-points, further k-points of its own for the field's response): 15 s on 16 vCPUs (AMD EPYC).", "phonopy, phonon spectrum and thermal properties from given force constants (12 atoms): 9 s on 4 vCPUs (Intel Xeon).", "phonopy, phonon density of states from given force constants (12 atoms): 4 s on 4 vCPUs (AMD EPYC).", "Together these used 10 vCPU-hours."]}}